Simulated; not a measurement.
{"formula": "Sr2TaIr4Ge3", "space_group": "P-4m2", "property": "Mössbauer parameters", "of": {"nucleus": "193Ir"}, "method": {"name": "r²SCAN", "program": "dft", "known_error": "These runs use's own PAW data, which differ from the ground state's."}, "notes": ["Spin–orbit coupling is left out, which can move the gradients at and beside Ta and Ir. In our tests it moved some heavy elements' by next to nothing, and Bi's in Bi₂Se₃ by over half."], "values": {"sites": {"Ir1": {"isomer_shift_mm_per_s": -0.39, "quadrupole_splitting_mm_per_s": 2.45, "Vzz_1e21_V_per_m2": 15.9, "asymmetry": 0, "Vzz_axis": "along c"}, "Ir2": {"isomer_shift_mm_per_s": -0.48, "quadrupole_splitting_mm_per_s": 1.79, "Vzz_1e21_V_per_m2": 11.6, "asymmetry": 0, "Vzz_axis": "along c"}, "Ir3": {"isomer_shift_mm_per_s": 1.35, "quadrupole_splitting_mm_per_s": 4.21, "Vzz_1e21_V_per_m2": 27.0, "asymmetry": 0.26, "Vzz_axis": "at right angles to c"}}, "mean_isomer_shift_mm_per_s": 0.46}, "structure": {"cell": {"a": 4.221, "c": 10.798}, "sites": [["Sr", "2g", 0, 0.5, 0.2609], ["Ta", "1a", 0, 0, 0], ["Ir", "1c", 0.5, 0.5, 0.5], ["Ir", "1d", 0, 0, 0.5], ["Ir", "2g", 0, 0.5, 0.866], ["Ge", "1b", 0.5, 0.5, 0], ["Ge", "2g", 0, 0.5, 0.6227]], "relaxed_in": "r²SCAN", "starting_structure": "a calculated one from the Alexandria database"}, "ground_state": {"method": "r²SCAN", "program": "dft", "energy_above_hull_meV_per_atom": 80, "magnetic_order": "none"}, "notes_on_the_results": {"notes": ["The parameters are for atoms at rest. Velocities are for the γ ray of 73 keV. The splitting has the sign of eQVzz, for the ground level's tabulated quadrupole moment Q of +751 mb (Stone, IAEA, INDC(NDS)-0833, 2021). A site's number counts its element's sites in the structure's order.", "By Löwdin's projections in the DFT code, Ir1's d orbitals hold 8.10 electrons, and dxy + dx²−y² − (dxz + dyz)/2 − dz² is −0.23, with z along the axis of Vzz; Ir2's d orbitals hold 8.10 electrons, and dxy + dx²−y² − (dxz + dyz)/2 − dz² is −0.23, with z along the axis of Vzz; Ir3's d orbitals hold 8.06 electrons, and dxy + dx²−y² − (dxz + dyz)/2 − dz² is +0.06, with z along the axis of Vzz. These counts move charge from anions to cations, so they compare only between sites with like neighbours, and to about 0.03 electron. A positive imbalance makes Vzz more positive, but uneven p orbitals, which aren't counted, often outweigh it.", "The isomer shift is against Ir metal, from the density at the nucleus by a straight line that is fitted to the measured shifts of 7 sites. So few sites make the known error itself unsure, and five of them are complex ions, which we calculated in salts of our own choice."]}, "run_times": {"this_property": ["r²SCAN single point with electric field gradients (10 atoms, 1,960 k-points): 5.4 min on 4 vCPUs (Intel Xeon).", "r²SCAN single point with electric field gradients on a coarser k-mesh as a check (10 atoms, 968 k-points): 1.8 min on 4 vCPUs (Intel Xeon).", "r²SCAN single point (10 atoms, 432 k-points): 1.8 min on 4 vCPUs (Intel Xeon).", "Together these used 36 vCPU-minutes."]}}